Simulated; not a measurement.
{"formula": "Mg3NiRu2Sn3", "space_group": "P-62m", "property": "Mössbauer parameters", "of": {"nucleus": "99Ru"}, "method": {"name": "r²SCAN", "program": "dft", "known_error": "In our tests its isomer shifts missed 11 measured ones by 0.06 mm/s on average, of a range of 1.9."}, "notes": ["The parameters are for atoms at rest. Velocities are for the γ ray of 89.4 keV. The coupling is eQVzz, for the excited level's tabulated quadrupole moment Q of +231 mb (Stone, IAEA, INDC(NDS)-0833, 2021).", "The isomer shift is against Ru metal, from the density at the nucleus by a straight line that is fitted to the measured shifts of 11 sites. Four of those are complex ions, which we calculated in salts of our own choice. We haven't compared this nucleus's calculated couplings with measured ones.", "Spin–orbit coupling is left out, which can move the gradients at and beside Sn. In our tests it moved some heavy elements' by next to nothing, and Bi's in Bi₂Se₃ by over half."], "values": {"sites": {"Ru": {"isomer_shift_mm_per_s": -0.65, "quadrupole_coupling_mm_per_s": 0.45, "Vzz_1e21_V_per_m2": 5.77, "asymmetry": 0, "Vzz_axis": "along c"}}}, "structure": {"cell": {"a": 7.36, "c": 3.286}, "sites": [["Mg", "3f", 0.265, 0, 0], ["Ni", "1b", 0, 0, 0.5], ["Ru", "2c", "1/3", "2/3", 0], ["Sn", "3g", 0.6225, 0, 0.5]], "relaxed_in": "r²SCAN", "starting_structure": "a calculated one from the Alexandria database"}, "ground_state": {"method": "r²SCAN", "program": "dft", "energy_above_hull_meV_per_atom": 97, "magnetic_order": "none"}, "notes_on_the_results": {"notes": ["By Löwdin's projections, Ru's d orbitals hold 7.80 electrons, and dxy + dx²−y² − (dxz + dyz)/2 − dz² is +0.35, with z along the axis of Vzz. These counts move charge from anions to cations, so they compare only between sites with like neighbours, and to about 0.03 electron. A positive imbalance makes Vzz more positive, but uneven p orbitals, which aren't counted, often outweigh it."]}, "run_times": {"this_property": ["r²SCAN single point with electric field gradients (9 atoms, 3,025 k-points): 17 s on 16 vCPUs (AMD EPYC).", "r²SCAN single point with electric field gradients (9 atoms, 1,539 k-points): 40 s on 4 vCPUs (AMD EPYC).", "r²SCAN single point (9 atoms, 735 k-points): 37 s on 4 vCPUs (AMD EPYC).", "Together these used 9.7 vCPU-minutes."]}}